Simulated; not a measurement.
{"formula": "RbNa5P2", "space_group": "Immm", "property": "spin–orbit splittings at the band edges", "method": {"name": "r²SCAN with spin–orbit coupling", "program": "dft", "known_error": "In our tests on 11 semiconductors with no atom heavier than tellurium, r²SCAN's split-off energies were typically 5% under the measured ones (in Carrier and Wei, arXiv:cond-mat/0403409), while its gaps are usually too narrow, and its spin splittings have had only one test against measurement (Sakano et al., arXiv:1205.3005)."}, "notes": ["The bands, and so the gap, were made self-consistent with spin–orbit coupling, with no atom moved.", "The crystal has an inversion, which with time reversal keeps every level twofold, so no band's spins are split."], "caution": "The crystal's structure or ground state is in some doubt; see the notes after the results.", "values": {"r²SCAN_gap_without_the_coupling_eV": 0.34, "r²SCAN_gap_with_the_coupling_eV": 0.33, "valence_top_at": "Γ", "conduction_bottom_at": "Γ", "valence_spin_splitting_meV": 0, "valence_spin_splitting_coefficient_α_eV_Å": 0, "conduction_spin_splitting_meV": 0, "conduction_spin_splitting_coefficient_α_eV_Å": 0}, "structure": {"cell": {"a": 4.864, "b": 8.689, "c": 11.214}, "sites": [["Rb", "2a", 0, 0, 0], ["Na", "2d", 0.5, 0, 0.5], ["Na", "8l", 0, 0.1765, 0.3025], ["P", "4j", 0.5, 0, 0.2557]], "relaxed_in": "r²SCAN+rVV10", "starting_structure": "a calculated one from the Alexandria database"}, "ground_state": {"method": "r²SCAN+rVV10", "program": "dft", "energy_above_hull_meV_per_atom": 43, "magnetic_order": "none"}, "notes_on_the_results": {"notes": ["Without the coupling, neither edge is a threefold level that lies clear of the other bands, so no split-off energy is given.", "The remaining notes are on the crystal's structure and ground state.", "In r²SCAN+rVV10, a gap as narrow as this crystal's is often half the real one, or less."]}, "run_times": {"this_property": ["r²SCAN single point, 2 runs (8 atoms): 6 s (45 k-points) and 10 s (192 k-points) on 4 vCPUs (Intel Xeon).", "r²SCAN single point with band energies (8 atoms, 135 k-points, bands at 116 k-points): 6 s on 16 vCPUs (Intel Xeon).", "r²SCAN single point with band energies (8 atoms, 135 k-points, bands at 4 k-points): 6 s on 4 vCPUs (Intel Xeon).", "r²SCAN+SOC single point with band energies (8 atoms, 72 k-points, with a search for the band edges over many further k-points): 6 s on 16 vCPUs (Intel Xeon).", "Together these used 4.7 vCPU-minutes."]}}